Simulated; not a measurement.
{"formula": "PbNp(PO4)2", "space_group": "R-3", "property": "relaxed structure and formation energy", "method": {"name": "r²SCAN", "program": "dft", "known_error": "On compounds of Pa to Cm in our tests, with or without rVV10, it missed over 50 measured formation enthalpies by 0.07 to 0.08 eV per atom and 147 volumes by 2.2% on average."}, "notes": ["A learned potential took the relaxation's first steps, and DFT finished it. No distortion of lower symmetry was looked for, except any that an order of spins or orbitals brings, so the crystal may be unstable against one.", "The values with spin–orbit coupling rest on a further run, with no atom moved and the spins started along c. All the others leave it out. With Pa to Cm we haven't tested the coupling's effect on the formation energy against measurement, and it can differ much between functionals and between programs.", "The hull is built from a list of measured and predicted phases of these elements, in the same method. Most of those were relaxed by a learned potential and then loosely by DFT, which in a few left the potential's cell as it was.", "In our tests the cohesive energies of Th to Cm missed by up to 1 eV per atom.", "Without spin–orbit coupling, which lowers free atoms of Tl, Pb, Bi and Po, the cohesive energy is too high.", "A label such as O1 counts that element's sites, in the structure's order.", "Our list of phases has no other structure of this formula, so none was compared.", "A partly filled 5f shell has several states in r²SCAN, and a calculation can end in one that is up to 0.1 eV per atom above the lowest, with another gap and another ranking of the magnetic orders.", "The moments on neptunium are the spins alone, without the orbital moment, which opposes the spin and is usually as large or larger. The real moments on neptunium, and their order, may be quite different, or they may vanish.", "Neptunium has no stable isotope, so this crystal is radioactive.", "r²SCAN can choose the wrong magnetic order, or give one to a crystal that really has none."], "caution": "Some of these results are doubtful; see the notes after them.", "structure": {"cell": {"a": 4.964, "c": 22.294}, "sites": [["Pb", "3a", 0, 0, 0], ["Np", "3b", 0, 0, 0.5], ["P", "6c", 0, 0, 0.2527], ["O", "6c", 0, 0, 0.3204], ["O", "18f", -0.008, 0.2883, 0.2281]], "relaxed_in": "r²SCAN", "before_relaxation": {"source": "a calculated one from the Alexandria database", "space_group": "R-3", "cell": {"a": 5.016, "c": 22.896}, "sites": [["Pb", "3a", 0, 0, 0], ["Np", "3b", 0, 0, 0.5], ["P", "6c", 0, 0, 0.2511], ["O", "6c", 0, 0, 0.3177], ["O", "18f", 0.0012, 0.2927, 0.2271]]}}, "values": {"formation_energy_eV_per_atom": -2.605, "energy_above_hull_meV_per_atom": 18, "cohesive_energy_eV_per_atom": 5.66, "band_gap_eV": 1.87, "gap_is_direct": false, "least_direct_gap_eV": 1.95, "density_g_per_cm3": 6.64, "volume_Å3_per_atom": 13.22, "magnetic_order": "ferromagnetic", "kind_of_order_is_decided_in_this_method": false, "net_moment_μB_per_formula_unit": 3.0, "formation_energy_with_spin_orbit_eV_per_atom": -2.572, "band_gap_with_spin_orbit_eV": 1.79, "dimensions_of_bonding": 3, "is_polar": false, "nearest_neighbours_Å": {"P–O": 1.51, "Np–O": 2.26, "Pb–O": 2.88}, "neighbours": {"Pb": "12 O (6 at 2.88 and 6 at 2.92 Å) [PbO₁₂ cuboctahedron]", "Np": "6 O at 2.26 Å [NpO₆ octahedron, angles 87 to 93°]", "P": "4 O (1 at 1.51 and 3 at 1.55 Å)", "O1": "1 P at 1.51 Å and 3 Pb at 2.88 Å", "O2": "1 P at 1.55 Å, 1 Np at 2.26 Å and 1 Pb at 2.92 Å"}, "lowest_mixture_of_other_formulas": [{"formula": "Np2O(PO4)2", "space_group": "Cmce", "share_of_atoms": 0.542, "formation_energy_eV_per_atom": -3.029, "structure_is_by_analogy": true}, {"formula": "Pb2P2O7", "space_group": "P-1", "share_of_atoms": 0.458, "formation_energy_eV_per_atom": -2.141, "structure_is_from": "the Materials Project"}], "energy_above_that_mixture_meV_per_atom": 18}, "notes_on_the_results": {"notes": ["The lowest orders that were compared lie within 1 meV per magnetic atom of each other, so in this method the crystal would order only below about 10 K, if at all, unless other pairs of spins couple more strongly.", "Through its 12 O, Pb shares edges with 6 Pb and 6 P, and corners with 6 Np. Through its 6 O, Np shares corners with 6 Pb and 6 P. Through its 4 O, P shares edges with 3 Pb, and corners with 3 Np.", "The formation energy is relative to fcc Pb, α-Np, black P (measured enthalpies usually start from red P or else from white P, which lies higher) and O₂ molecules.", "The magnetic order is undecided, since the lowest states are too close to rank with confidence.", "The gap depends on the order: in r²SCAN and on the same k-points, another state, with opposed spins and no net moment, has a gap that is 0.07 eV wider.", "The band gap is indirect, from the zone-boundary point k = (0.5, 0, 0.5) to Γ. Both edges of the gap belong to the majority spin. The least direct gap within one spin lies at a point near k = (0.26, 0.03, 0). r²SCAN puts the filled 5f levels of neptunium too high and the empty ones too low, so the real gap may be much wider than r²SCAN's, as it was by 1.5 to 2 eV in our tests of three dioxides. Here k is in the reciprocal axes of the conventional cell."]}, "run_times": {"relaxation_and_ground_state": ["The learned potential PET-OMat, first guess at the structure, which DFT may not use (12 atoms): 10 s on 4 vCPUs (AMD EPYC).", "r²SCAN single point, 5 runs (12 atoms): from 6 s (64 k-points, light settings) to 30 s (128 k-points, spin-polarised, light settings) on 4 vCPUs (Intel Xeon), summing to 1.8 min.", "r²SCAN single point, 3 runs (24 atoms, spin-polarised, light settings): from 10 s (49 k-points) to 30 s (64 k-points) on 16 vCPUs (Intel Xeon), summing to 62 s.", "r²SCAN relaxation, 3 runs (spin-polarised): from 35 s (12 atoms, 256 k-points, 2 steps) to 56 s (24 atoms, 128 k-points, 2 steps) on 16 vCPUs, summing to 2.1 min.", "r²SCAN single point with band energies, 2 runs (12 atoms, 256 k-points, spin-polarised): 17 s (bands at 80 k-points) and 22 s (bands at 50 k-points) on 16 vCPUs (Intel Xeon).", "r²SCAN single point with band energies (12 atoms, 49 k-points, bands at 18 k-points, spin-polarised): 29 s on 4 vCPUs (Intel Xeon).", "r²SCAN+SOC single point with band energies (12 atoms, 49 k-points, bands at 18 k-points): 27 s on 16 vCPUs (Intel Xeon).", "Together these used 78 vCPU-minutes."]}}